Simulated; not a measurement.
{"material": "amorphous SiO₂/largely crystalline HfO₂ with an oxide layer of 75% B and 25% Ba", "family": "dipole layers between amorphous silica and largely crystalline hafnia", "design": {"dopant": "B", "codopant": "Ba", "share": 25}, "added_cations_1e14_per_cm2": {"B": 5.44, "Ba": 1.81}, "method": "Learned potentials made this structure. NEP89 quenched the two films, and PET-MAD relaxed them, and then, with every mass set to 25 u, melted the middle of the stack at 5000 K, held it at 3200 K for 4.5 ps, cooled it to 1400 K in 9 ps and then to 100 K, and relaxed it. r²SCAN at 500 eV (PAW, Γ point, dipole correction) then relaxed it for up to 12 steps, towards 0.12 eV/Å. Atoms tagged 0 stayed where the potentials put them, and those tagged 2 moved as one body. The undoped stacks' and crystalline oxides' values were calculated beforehand in the DFT code, with the same PAW files. A threshold shift is the vacuum step of a blank, which is the same stack with a layer of HfO₂, less this stack's.", "check_against_measurements": "This method missed its check: for six elements, differences between mean shifts were 0.32 V off, where 0.25 was allowed and predicting no change gives 0.44. That supports a large change's direction, and not its size. The other quantities are unchecked. No measured shift was compared for B. No measured shift was compared for Ba.", "limits": "There is no silicon channel, gate metal or fixed charge, and the layer was put at the interface by hand. The potentials have no explicit long-range electrostatics. PET-MAD's energies favour large dipoles more than r²SCAN's do, so it probably exaggerates differences between layers. The slab's free faces can set its gap. The melt's height is fixed by an assumed volume for each oxide, which the added thickness mostly repeats.", "note": "This is one small glass. Its step scatters from glass to glass by 0.6 to 1.2 V, depending on the layer, so only the mean of many is a prediction. A state's shares are as the DFT code divides it among the atoms, and another division would give other shares.", "zero_of_the_shifts": "The blank only adds HfO₂ to HfO₂, which should shift nothing, yet its vacuum step lies 0.26 ± 0.05 V from that of the stack with no layer, for an unknown cause. So the zero of these shifts is unsure by about that much, and those from the blank were mostly more negative than the measured ones.", "threshold_shift_of_all_cells_V": {"mean": -0.662, "standard_error": 0.083, "cells": 128, "mean_from_the_stack_with_no_layer": -0.397}, "r2SCAN": {"vacuum_step_hafnia_less_silica_eV": -2.984, "slab_gap_eV": 2.789, "highest_filled_state_shares": {"O": 0.92, "Si": 0.04, "Hf": 0.0, "Ba": 0.03, "B": 0.01}, "lowest_empty_state_shares": {"O": 0.39, "Si": 0.0, "Hf": 0.56, "Ba": 0.0, "B": 0.05}, "threshold_shift_V": 1.088, "largest_force_left_eV_per_angstrom": 1.741, "dopants": {"B": {"effective_coordination_number": 2.96, "oxygen_bond_angstrom": 1.369, "share_of_its_oxygens_on_Si": 0.31, "share_of_its_oxygens_on_Hf": 0.56}, "Ba": {"effective_coordination_number": 5.3, "oxygen_bond_angstrom": 2.699, "share_of_its_oxygens_on_Si": 0.82, "share_of_its_oxygens_on_Hf": 0.45}}, "Si_O_Si_bridges": 41, "oxygens_on_one_Si": 15, "O_O_bonds": 0}, "structure_from_the_learned_potentials": {"cell_angstrom": [10.5, 10.5, 29.0], "elements": "O O O O Si Si O Si Si Si Si O O Si O O O O Si O O O Si O O O Si Si O Si Si Si Si O O O O Si O O O Si O Si O O O O Si O O O O O O Si Si O Si O O O O O Si O O O O Si O O Hf O O O O O O O O O O O O O O Hf O Hf O Hf O O Hf O O O O O Hf Hf O Hf O O O O O Hf O Hf Hf Hf O Hf O Hf O Hf O O O O O O Hf Hf Hf O Hf O O O Hf Hf Hf O O O O Hf Hf O O Ba B O O O B B O O O O B Ba O O B B O", "tags": "1110011010111111010010010010010001010111011110111000001101001110101001011121111211222112221122121211212122222221122212121212111222121121211211121111111111111111111", "positions_angstrom": [[1.543, 2.682, 10.1], [3.667, 7.9, 10.594], [3.02, 9.348, 16.761], [1.158, 9.436, 7.378], [10.282, 9.322, 8.184], [7.256, 4.614, 12.791], [9.912, 2.92, 12.448], [3.871, 9.848, 6.692], [1.409, 9.52, 17.277], [7.702, 5.45, 6.644], [4.005, 0.168, 9.558], [6.158, 7.75, 11.318], [0.754, 4.851, 11.297], [10.255, 4.504, 12.524], [6.521, 9.713, 12.535], [0.588, 9.696, 15.934], [6.388, 6.367, 6.445], [0.623, 0.545, 11.663], [8.786, 3.986, 9.037], [4.925, 8.612, 6.522], [10.308, 4.523, 8.997], [4.45, 1.598, 9.014], [5.206, 7.167, 7.206], [8.291, 9.368, 14.428], [5.641, 7.363, 8.77], [8.546, 9.056, 5.604], [6.67, 3.34, 15.373], [4.771, 2.083, 7.501], [7.656, 3.997, 5.91], [1.158, 4.266, 9.814], [1.164, 9.407, 5.766], [3.706, 4.853, 8.101], [9.131, 0.048, 6.008], [4.733, 4.777, 9.427], [3.899, 6.18, 7.165], [8.354, 3.476, 10.464], [9.299, 10.493, 7.637], [4.761, 4.683, 11.078], [5.294, 9.795, 9.999], [7.304, 7.244, 18.364], [9.624, 7.906, 7.724], [9.858, 10.345, 10.971], [3.529, 5.591, 11.665], [8.53, 2.295, 11.733], [8.106, 9.13, 16.668], [0.422, 7.996, 5.358], [2.96, 0.486, 10.731], [8.801, 1.037, 10.644], [5.187, 8.176, 10.099], [3.931, 3.467, 7.269], [6.352, 2.299, 7.368], [4.395, 0.877, 6.458], [0.125, 0.099, 5.301], [2.744, 9.601, 5.508], [0.509, 4.828, 13.943], [1.837, 1.552, 11.263], [9.46, 7.758, 6.088], [9.161, 9.308, 12.042], [7.792, 2.586, 6.715], [8.871, 6.288, 5.868], [6.154, 5.234, 11.785], [4.573, 3.19, 11.645], [1.391, 7.392, 11.922], [8.246, 1.367, 5.725], [8.023, 10.044, 12.972], [8.867, 2.793, 7.926], [2.208, 2.207, 12.674], [2.251, 5.004, 8.8], [7.91, 5.144, 8.25], [2.927, 7.11, 11.835], [3.472, 9.816, 8.28], [10.395, 9.458, 9.756], [4.991, 1.026, 16.067], [1.379, 2.852, 16.37], [1.604, 9.552, 23.696], [1.101, 8.191, 18.162], [1.829, 6.25, 16.232], [1.117, 0.375, 18.289], [8.816, 1.052, 17.936], [6.846, 6.054, 23.699], [5.743, 5.804, 19.295], [3.746, 1.248, 17.799], [1.918, 7.801, 21.88], [9.662, 9.557, 23.647], [9.658, 6.061, 23.654], [5.74, 2.703, 19.493], [8.533, 2.606, 19.943], [5.699, 0.804, 23.268], [4.449, 4.311, 21.686], [8.291, 6.057, 22.177], [3.599, 1.041, 14.776], [4.422, 7.868, 19.619], [4.448, 0.804, 21.681], [7.174, 4.306, 21.883], [9.654, 4.443, 19.492], [7.173, 0.805, 21.883], [3.26, 2.457, 20.042], [4.404, 6.064, 23.644], [7.765, 4.757, 18.498], [3.528, 4.11, 14.526], [5.703, 4.305, 23.271], [4.731, 0.786, 19.509], [7.173, 7.806, 21.886], [2.08, 2.418, 18.183], [1.922, 0.804, 21.879], [9.701, 0.805, 21.693], [9.66, 2.555, 23.648], [6.847, 9.556, 23.699], [1.919, 4.308, 21.874], [3.036, 9.553, 22.163], [4.406, 9.556, 23.636], [9.932, 0.94, 19.502], [1.843, 4.518, 15.374], [0.456, 0.803, 23.274], [9.7, 4.308, 21.694], [5.698, 7.805, 23.272], [5.8, 9.329, 19.593], [0.457, 4.304, 23.275], [6.299, 0.664, 18.067], [0.454, 7.802, 23.278], [0.594, 6.383, 20.139], [1.603, 6.05, 23.697], [8.766, 9.678, 19.985], [1.603, 2.557, 23.69], [3.416, 7.612, 13.378], [6.233, 10.066, 15.534], [4.407, 4.255, 19.563], [3.039, 6.055, 22.166], [8.289, 9.556, 22.175], [4.406, 2.556, 23.635], [7.326, 2.508, 18.099], [6.847, 2.555, 23.695], [3.36, 9.547, 20.015], [3.734, 7.357, 17.786], [8.291, 2.555, 22.174], [1.76, 6.292, 18.269], [3.038, 2.557, 22.161], [0.501, 2.71, 19.445], [5.734, 3.133, 16.766], [9.701, 7.802, 21.693], [3.242, 6.114, 20.026], [3.992, 2.562, 13.453], [7.499, 9.285, 18.497], [4.448, 7.804, 21.683], [2.984, 4.3, 18.128], [10.074, 1.382, 15.114], [4.494, 7.722, 14.191], [5.761, 7.796, 13.679], [8.054, 2.893, 16.11], [7.292, 3.032, 12.528], [9.979, 6.956, 20.543], [3.664, 8.141, 16.635], [8.818, 6.306, 20.195], [6.802, 4.653, 14.411], [0.241, 4.987, 18.001], [8.424, 1.072, 13.068], [6.998, 5.959, 18.689], [0.293, 7.806, 14.048], [8.777, 5.282, 12.656], [5.849, 2.189, 14.541], [7.472, 9.508, 15.553], [6.122, 8.398, 12.503], [4.364, 7.745, 15.555]]}, "structure_after_r2SCAN": {"cell_angstrom": [10.5, 10.5, 29.0], "elements": "O O O O Si Si O Si Si Si Si O O Si O O O O Si O O O Si O O O Si Si O Si Si Si Si O O O O Si O O O Si O Si O O O O Si O O O O O O Si Si O Si O O O O O Si O O O O Si O O Hf O O O O O O O O O O O O O O Hf O Hf O Hf O O Hf O O O O O Hf Hf O Hf O O O O O Hf O Hf Hf Hf O Hf O Hf O Hf O O O O O O Hf Hf Hf O Hf O O O Hf Hf Hf O O O O Hf Hf O O Ba B O O O B B O O O O B Ba O O B B O", "tags": "1110011010111111010010010010010001010111011110111000001101001110101001011121111211222112221122121211212122222221122212121212111222121121211211121111111111111111111", "positions_angstrom": [[1.617, 2.727, 10.133], [3.818, 7.88, 10.654], [3.66, 9.398, 16.527], [1.158, 9.436, 7.378], [10.282, 9.322, 8.184], [7.334, 4.648, 12.784], [9.975, 2.99, 12.468], [3.871, 9.848, 6.692], [2.017, 9.568, 17.105], [7.702, 5.45, 6.644], [4.04, 0.158, 9.543], [6.406, 7.778, 11.159], [0.835, 4.92, 11.331], [10.354, 4.565, 12.565], [6.719, 9.645, 12.557], [1.124, 9.654, 15.803], [6.388, 6.367, 6.445], [0.707, 0.603, 11.685], [8.786, 3.986, 9.037], [4.925, 8.612, 6.522], [10.312, 4.493, 9.065], [4.45, 1.598, 9.014], [5.206, 7.167, 7.206], [8.717, 9.369, 14.314], [5.641, 7.363, 8.77], [8.546, 9.056, 5.604], [6.832, 3.552, 15.5], [4.771, 2.083, 7.501], [7.656, 3.997, 5.91], [1.189, 4.299, 9.845], [1.164, 9.407, 5.766], [3.706, 4.853, 8.101], [9.131, 0.048, 6.008], [4.766, 4.764, 9.407], [3.899, 6.18, 7.165], [8.361, 3.478, 10.476], [9.299, 10.493, 7.637], [4.852, 4.678, 11.043], [5.349, 9.824, 9.996], [7.483, 7.417, 18.394], [9.624, 7.906, 7.724], [9.968, 10.42, 10.914], [3.612, 5.533, 11.666], [8.598, 2.346, 11.757], [8.439, 8.831, 16.485], [0.422, 7.996, 5.358], [3.027, 0.491, 10.749], [8.914, 1.118, 10.632], [5.29, 8.205, 10.083], [3.931, 3.467, 7.269], [6.352, 2.299, 7.368], [4.395, 0.877, 6.458], [0.125, 0.099, 5.301], [2.744, 9.601, 5.508], [0.613, 4.86, 14.003], [1.942, 1.588, 11.255], [9.46, 7.758, 6.088], [9.278, 9.342, 11.92], [7.792, 2.586, 6.715], [8.871, 6.288, 5.868], [6.228, 5.257, 11.772], [4.696, 3.174, 11.626], [1.669, 7.394, 12.213], [8.246, 1.367, 5.725], [8.217, 10.06, 12.918], [8.867, 2.793, 7.926], [2.292, 2.245, 12.686], [2.251, 5.004, 8.8], [7.91, 5.144, 8.25], [3.177, 7.086, 11.935], [3.472, 9.816, 8.28], [10.525, 9.527, 9.726], [5.164, 0.616, 15.736], [1.688, 2.79, 16.187], [2.337, 9.606, 23.376], [1.78, 8.289, 18.066], [2.376, 6.482, 16.064], [1.704, 0.427, 18.089], [9.261, 0.937, 17.751], [7.579, 6.108, 23.378], [6.441, 5.751, 19.412], [4.234, 1.329, 17.45], [2.651, 7.856, 21.559], [10.394, 9.611, 23.326], [10.391, 6.115, 23.333], [6.351, 2.645, 19.353], [9.165, 2.697, 19.606], [6.432, 0.858, 22.947], [5.181, 4.366, 21.366], [9.023, 6.112, 21.856], [3.937, 0.788, 14.295], [5.497, 7.75, 19.323], [5.181, 0.858, 21.36], [7.907, 4.36, 21.563], [10.303, 4.548, 19.142], [7.906, 0.86, 21.562], [3.875, 2.522, 19.712], [5.137, 6.118, 23.324], [8.412, 4.974, 18.274], [3.565, 4.146, 14.499], [6.435, 4.36, 22.95], [5.236, 0.752, 19.214], [7.905, 7.86, 21.565], [2.611, 2.509, 17.899], [2.654, 0.858, 21.558], [10.434, 0.86, 21.372], [10.393, 2.61, 23.327], [7.58, 9.61, 23.378], [2.652, 4.362, 21.553], [3.769, 9.608, 21.842], [5.138, 9.611, 23.315], [10.548, 0.988, 19.232], [1.976, 4.664, 15.466], [1.189, 0.858, 22.953], [10.433, 4.362, 21.373], [6.431, 7.859, 22.951], [6.522, 9.533, 19.401], [1.189, 4.359, 22.954], [6.747, 0.764, 17.672], [1.187, 7.857, 22.957], [1.265, 6.354, 19.866], [2.336, 6.105, 23.377], [9.441, 9.717, 19.7], [2.336, 2.612, 23.37], [3.963, 7.558, 13.324], [6.612, 9.841, 15.353], [5.045, 4.228, 19.096], [3.772, 6.11, 21.845], [9.021, 9.61, 21.854], [5.139, 2.611, 23.314], [7.805, 2.56, 17.954], [7.58, 2.61, 23.374], [4.118, 9.6, 19.728], [4.413, 7.444, 17.646], [9.024, 2.61, 21.853], [2.484, 6.412, 18.094], [3.77, 2.611, 21.84], [1.076, 2.785, 19.19], [6.254, 3.886, 17.065], [10.434, 7.857, 21.372], [3.96, 6.13, 19.712], [4.099, 2.631, 13.421], [8.076, 9.625, 18.213], [5.181, 7.858, 21.362], [3.461, 4.37, 17.803], [10.724, 1.307, 14.614], [5.069, 7.584, 14.072], [6.342, 7.539, 13.536], [8.238, 2.959, 16.007], [7.31, 3.052, 12.537], [10.675, 7.032, 20.222], [4.288, 8.138, 16.466], [9.505, 6.442, 19.844], [6.891, 4.749, 14.403], [0.892, 5.053, 17.605], [8.513, 1.109, 13.047], [7.565, 6.046, 18.631], [0.419, 7.741, 14.2], [8.862, 5.313, 12.671], [5.795, 2.38, 14.933], [7.856, 9.306, 15.388], [6.484, 8.296, 12.392], [4.989, 7.699, 15.43]]}, "run_times": ["melt and quench of 2 cells with the learned potential PET-MAD, 64 runs (163 atoms): 2,264 to 5,945 s each on 4 vCPUs (AMD EPYC, Intel Xeon).", "r²SCAN relaxation, 128 runs (163 atoms): 100 to 1,123 s each on 16 vCPUs (AMD EPYC, Intel Xeon).", "HSE06 single point, 4 runs (163 atoms): 363 to 443 s each on 16 vCPUs (AMD EPYC)."]}